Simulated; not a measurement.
{"series": "SiH* → H* + Si* on Ru(0001)", "what_changes": "the layer that covers the face", "about": "These values are gathered from the members' own records, and the series may have further members that aren't given here. A pair of members is compared in the methods that have both. The methods disagree on it if two put it in opposite orders, each by more than any stated margin, and it's otherwise too close to tell if one is within that margin. Signs are counted likewise. A percentage is null where the mean size is within the margin. Agreement between methods doesn't show that they're right.", "quantities": [{"quantity": "the top above the reactants, in eV", "methods_and_checks": ["Plane-wave PAW DFT. rev-vdW-DF2 made the structures and vibrations, from starts that learned potentials proposed, and r²SCAN+rVV10, optB88-vdW and RPBE are single points on those structures. optB88-vdW is close kin to rev-vdW-DF2, so their agreement shows little. RPBE has no dispersion, so it binds large fragments too weakly, to the slab and to each other. A star marks what is adsorbed. Energies are electronic, with no zero-point energy unless they say so. PET-MAD ran with D3 dispersion. A covered cell keeps its whole layer, and no barrier to getting through that is counted. Against 15 barriers of small molecules on Ru, Rh, Ir and NiAl, derived from measurements (three are those of functionals that match molecular beams, one of them RPBE), the mean absolute error was 0.41 eV (46% of the mean size) in rev-vdW-DF2, 0.50 (55%) in r²SCAN+rVV10, 0.35 (39%) in optB88-vdW and 0.16 (18%) in RPBE. On average rev-vdW-DF2 put the 7 from the gas 0.56 eV (77%) too low, the 5 splittings on the surface 0.29 eV (31%) too low and the 3 recombinations 0.28 eV (22%) too high. In rev-vdW-DF2, 29 differences between them of over 0.2 eV (0.87 on average) were 58% off, and 86% had the right sign. So rev-vdW-DF2 missed our pass mark (0.2 eV and 25%, with differences under 50% off and 85% right in sign). RPBE met it. Trends between faces are barely tested. No measured case had a halogen, a precursor or a large ligand, or was on Mo or a silicide. That check is of clean faces. Among spectators only two values were checked, water's binding among O on Ru and CO's barrier to burning among O on Rh (with 0.44 of a layer, against the measured 0.5), and the mean absolute error was 0.18 eV (20% of the mean size) in rev-vdW-DF2, 0.33 (37%) in r²SCAN+rVV10, 0.18 (21%) in optB88-vdW and 0.27 (30%) in RPBE. These are too few for a pass."], "members": [{"member": "none", "rev-vdW-DF2": 0.1, "r²SCAN+rVV10": 0.11, "optB88-vdW": 0.14, "RPBE": 0.19}, {"member": "F*, 12 in the cell, or 11.8 a nm²", "note": "On the lowest proposed path DFT couldn't converge this step's saddle, so the barrier is only an estimate, which may be too high or too low. Its own record lists doubts.", "rev-vdW-DF2": 0.7, "r²SCAN+rVV10": 0.78, "optB88-vdW": 0.75, "RPBE": 0.89}, {"member": "O*, 12 in the cell, or 11.8 a nm²", "note": "Its own record lists doubts.", "rev-vdW-DF2": 0.61, "r²SCAN+rVV10": 0.69, "optB88-vdW": 0.64, "RPBE": 0.71}], "agreement": {"margin": 0.05, "all methods but RPBE": {"on_each_member's_sign": {"agree": 3, "disagree": 0}, "on_each_pair's_order": {"agree": 3, "disagree": 0}}, "all methods": {"on_each_member's_sign": {"agree": 3, "disagree": 0}, "on_each_pair's_order": {"agree": 3, "disagree": 0}}, "r²SCAN+rVV10 against rev-vdW-DF2": {"on_each_member's_sign": {"agree": 3, "disagree": 0}, "on_each_pair's_order": {"agree": 3, "disagree": 0}, "mean_difference": 0.0567, "mean_absolute_difference_as_percent_of_the_mean_size": 12.1, "mean_absolute_difference_in_changes_between_members_as_percent_of_their_mean_size": 11.7}, "optB88-vdW against rev-vdW-DF2": {"on_each_member's_sign": {"agree": 3, "disagree": 0}, "on_each_pair's_order": {"agree": 3, "disagree": 0}, "mean_difference": 0.04, "mean_absolute_difference_as_percent_of_the_mean_size": 8.5, "mean_absolute_difference_in_changes_between_members_as_percent_of_their_mean_size": 3.3}, "RPBE against rev-vdW-DF2": {"on_each_member's_sign": {"agree": 3, "disagree": 0}, "on_each_pair's_order": {"agree": 3, "disagree": 0}, "mean_difference": 0.127, "mean_absolute_difference_as_percent_of_the_mean_size": 27.0, "mean_absolute_difference_in_changes_between_members_as_percent_of_their_mean_size": 16.7}}}]}